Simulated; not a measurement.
{"formula": "Ti6VIn", "space_group": "R-3m", "property": "orbital make-up of the electronic states", "method": {"name": "r²SCAN, with Löwdin's projections of the states", "program": "our DFT code", "known_error": "In our tests on 61 crystals, our DFT code and VASP agreed within 0.05 eV on a centre and 1 point on a share nine times in ten, but another choice of orbitals often changes a share by 10 to 60% of itself, and typically moves a centre by 0.1 eV, or by 0.3 for an early metal's d and 0.7 for a metal's p."}, "notes": ["Our DFT code projects the states on free atoms' orbitals, made orthogonal by Löwdin's method, and our own script averages over energy, so counts and shares are approximate.", "A shell's centre is the mean energy of the middle 80% of its filled states, over all its element's atoms, and its marks are the means around their 10% and 90% points. Its count includes its share of the bonds, so a formally empty shell has one too.", "Energies are from the Fermi level, and states are counted down to −17 eV. A shell may have gaps between its marks, so its centre is a mean and needn't be a level. Weight in a distant band can pull a mark far out, and the centre too.", "Densities of states are of both spins, and are converged to about 5%, except beside narrow peaks and in dips. Those at the Fermi level are averaged over about 0.1 eV, so beside a steep edge they take in its tail.", "The rest of the states lies in shells that aren't named, such as most elements' outer s, or in no orbital, as between the atoms. Most metals' empty p shells aren't projected on, so their neighbours' counts and shares take in part of that weight.", "These states are calculated without spin–orbit coupling, which would split In 5p.", "The remaining notes are on the crystal's structure and ground state.", "r²SCAN can give a metal moments that are too large, or that the real one lacks, and can choose the wrong order."], "values": {"filled_shells": {"Ti 3d": {"electrons_per_atom": 2.9, "centre_eV": -1.35, "lower_mark_eV": -2.8, "upper_mark_eV": -0.4}, "V 3d": {"electrons_per_atom": 3.8, "centre_eV": -1.5, "lower_mark_eV": -2.3, "upper_mark_eV": -0.8}, "In 5s": {"electrons_per_atom": 1.2, "centre_eV": -6.4, "lower_mark_eV": -7.5, "upper_mark_eV": -3.6}, "In 5p": {"electrons_per_atom": 3.0, "centre_eV": -2.43, "lower_mark_eV": -4.3, "upper_mark_eV": -0.8}}, "states_at_the_fermi_level_per_eV_per_atom": 0.71, "mean_states_per_eV_per_atom_in_ranges_from_the_fermi_level": {"−1.5 to 0 eV": 1.28, "−0.3 to 0 eV": 0.63, "0 to 0.3 eV": 0.96, "0 to 1.5 eV": 1.12}, "shares_at_the_fermi_level_percent": {"Ti 3d": 79, "V 3d": 9, "In 5p": 2, "the rest": 10}, "states_at_the_fermi_level_per_eV_per_atom_of_its_element": {"Ti 3d": 0.75, "V 3d": 0.54, "In 5s": 0.016, "In 5p": 0.096}}, "structure": {"cell": {"a": 4.657, "c": 22.725}, "sites": [["Ti", "6c", 0, 0, 0.1193], ["Ti", "6c", 0, 0, 0.2485], ["Ti", "6c", 0, 0, 0.3692], ["V", "3a", 0, 0, 0], ["In", "3b", 0, 0, 0.5]], "relaxed_in": "r²SCAN", "starting_structure": "a calculated one from the Alexandria database"}, "ground_state": {"method": "r²SCAN", "program": "our DFT code", "energy_above_hull_meV_per_atom": 0, "magnetic_order": "ferrimagnetic"}, "notes_on_the_results": {"notes": ["Within 1.5 eV of the Fermi level the density of states, per eV and atom and averaged over about 0.1 eV, is highest (1.98) at −1.15 eV. It stays above half of that from −2.12 to −0.58 eV, which reaches beyond those 1.5 eV. Within 1.5 eV of the Fermi level it is lowest (0.61) at −0.10 eV."]}, "run_times": {"this_property": ["Our DFT code, r²SCAN single point with density of states (8 atoms, 9×9×9 k-mesh, 17×17×17 k-mesh for the density of states, spin-polarised): 36 s on 16 vCPUs (AMD EPYC)."]}}